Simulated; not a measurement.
{"material": "amorphous WO₃", "defect": "interstitial Ag", "method": "These results are calculated by density functional theory, in the hybrid HSE06 unless a key names another functional. The film is modelled by 6 periodic cells, with no surface, which were chosen from 7 for a low energy and a wide gap. First the learned potential PET-MAD-S 1.6 quenched them from the melt at about 70 K/ps, with springs to keep hot anions from pairing. r²SCAN then aged each by keeping whichever of over 100 local disturbances lowered it, and r²SCAN+rVV10 relaxed it to zero stress. Plain r²SCAN then relaxed its atoms once more. Each site is a random hollow of a cell. The film only relaxes about the defect, and isn't melted or annealed with it, so an impurity that was there during growth may be bonded otherwise. The search can move the defect by a bond or more, and to another place at each charge. Our plane-wave PAW DFT code relaxed each charge at fixed volume and spin, first in r²SCAN (500 eV) from distorted starts and from the neighbouring charges' structures, and then in HSE06 (450 eV) from the best of those, at Γ. Spin–orbit coupling and zero-point motion are left out. Charged cells have Kumagai and Oba's correction, and vertical levels that of Gake et al., both in our own code, with the film's dielectric constants from perturbation theory in r²SCAN, at Γ in one to three of its cells.", "known_error": "In our tests, mostly on vacancies, H and main-group guests in oxides and nitrides, a site's thermodynamic level in HSE06 moved by 0.05 eV in VASP at the same structures (root mean square), by 0.2 in a cell four times as large, and by 0.2 with 60% more starts, which moved a mean of six sites by 0.1. Most hardly moved, and a few by 1 eV or more. Those starts moved HSE06's vertical levels by 0.4 eV, and formation energies in both HSE06 and r²SCAN by 0.2, apart from two sites in Si₃N₄. Where we compared them, HSE06's gaps of such cells lay from about 1.5 eV under measured ones (SiO₂ and AlN) to about 1 over (Nb₂O₅), so whether a level near an edge is in a real film's gap isn't settled.", "check_against_measurements": "In HSE06, eleven vertical levels in amorphous oxides were 0.9 eV from measured absorption, photoemission and detrapping energies (root mean square), which misses our bar of 0.6, though an absorption also has the attraction that these leave out. The error in a change was 1.2 eV, against 2.1 for predicting none. HSE06's thermodynamic levels in two silicate glasses failed against redox potentials in melts: under 80% of pairs were in order, and changes were worse than predicting none. A melt compensates each charge and these cells don't, and the errors follow the defect's charge, by about 1 eV for each unit.", "definitions": "A level is the Fermi level at which two relaxed charges are equal in energy, whatever barrier lies between them. A vertical level keeps the atoms of its first charge, and has no attraction between electron and hole. Each method's edges are its own highest filled and lowest empty levels of the same cell with nothing added. They can be tail states, and they and the film's own traps can lie on the miscoordinated atoms that a fast quench leaves. U is the level at which a charge gains an electron less that at which it loses one. It is given only at sites where every carrier is on or beside the defect, and the spin on the Ag changes in both steps with no bond between anions made or broken, so its mean needn't be the difference of the mean levels. A carrier counts as spread if under about half of it lies in a sphere of 15 atoms' volume. So small a cell can't hold a shallow, hydrogen-like state. A state with no unpaired electron is spin-restricted. Each method has its own state of each charge, which is the lowest that it found, except that one with a spread carrier has to be 0.7 eV lower to count, and one with a carrier trapped elsewhere 0.5 eV. Charges that weren't tried can be lower, as the film itself can trap further carriers. A bond is any contact within 0.45 Å of the covalent radii's sum that no third atom bridges at over 80°. Formation energies have the Fermi level at the method's own valence edge, and exchange atoms with fcc Ag. They leave out what the glass itself gained, where undoing the defect shows a gain. If the Ag held all the change, its formal valence would be the charge. An atom's spin or share is that in its Voronoi cell.", "charges_tried": ["+3", "+2", "+1", "0", "−1"], "site": "2 of 6", "place_angstrom": [2.77, 5.49, 0.92], "the_host_cells_atoms_by_number_of_bonds_in_r2scan": {"O": {"1": 19, "2": 58, "3": 4}, "W": {"5": 15, "6": 12}}, "structure_before_relaxing_made_from_the_r2scan_host": {"lattice_angstrom": [[9.794, -2.125, -1.981], [-2.135, 13.825, -0.435], [-2.049, -0.356, 15.87]], "positions_angstrom": {"O1": [0.78, 3.39, 9.56], "O2": [3.49, 8.09, 4.12], "O3": [7.04, 2.74, 9.49], "O4": [1.78, 6.83, 13.03], "O5": [-0.27, 7.88, 4.5], "O6": [2.2, 2.24, 11.39], "O7": [0.36, 8.74, 12.01], "O8": [5.17, 2.15, 13.73], "O9": [0.74, 8.05, 9.53], "O10": [2.7, 1.98, 8.86], "O11": [0.16, 4.12, 12.23], "O12": [7.6, 4.04, 3.63], "O13": [1.6, 5.73, 10.34], "O14": [3.06, 12.86, 13.17], "O15": [6.7, 0.85, 7.59], "O16": [-3.79, 3.27, 6.78], "O17": [1.76, 8.35, 6.34], "O18": [1.14, 0.55, 2.62], "O19": [4.11, 7.85, 7.88], "O20": [4.82, 11.45, 7.98], "O21": [-0.67, 11.83, 12.25], "O22": [6.52, 8.84, 3.23], "O23": [2.65, 3.65, 4.34], "O24": [5.3, 9.58, 9.91], "O25": [6.31, 9.47, 0.43], "O26": [5.66, 7.58, 5.26], "O27": [7.62, 1.53, 2.69], "O28": [-0.51, 7.17, 7.31], "O29": [4.57, 9.78, -1.5], "O30": [6.61, 11.49, 11.21], "O31": [6.63, 1.05, 11.46], "O32": [2.16, 10.66, 11.9], "O33": [4.09, 12.03, 10.43], "O34": [2.71, 9.66, 9.32], "O35": [6.29, 10.6, 5.08], "O36": [6.04, -1.4, 5.83], "O37": [7.24, 10.96, 8.69], "O38": [0.91, 2.49, 6.71], "O39": [-0.95, 12.37, 6.04], "O40": [4.49, 6.76, 13.22], "O41": [4.12, 0.53, 11.91], "O42": [4.49, 6.75, 10.45], "O43": [-1.43, 12.28, 0.73], "O44": [1.27, 5.13, 7.83], "O45": [3.73, 10.32, 1.22], "O46": [3.11, 4.63, 12.0], "O47": [-1.84, 11.45, 8.54], "O48": [4.05, 9.77, 6.14], "O49": [-1.33, 9.64, 6.51], "O50": [4.67, 7.76, 1.75], "O51": [3.35, -2.22, 14.69], "O52": [6.8, 6.34, 3.0], "O53": [5.23, 2.81, 2.49], "O54": [-1.17, 12.67, 15.07], "O55": [3.34, 6.13, 5.99], "O56": [4.64, 10.45, 12.72], "O57": [8.07, -0.23, 9.7], "O58": [1.12, 7.19, -2.17], "O59": [-1.34, 3.92, 7.62], "O60": [4.84, 0.87, 9.53], "O61": [8.77, 12.58, -2.27], "O62": [6.22, 11.8, -0.82], "O63": [7.95, -0.48, 4.18], "O64": [2.14, -0.45, 10.26], "O65": [5.45, 3.62, 5.12], "O66": [0.21, 10.73, 9.99], "O67": [8.89, 9.77, 1.45], "O68": [9.02, -2.04, 2.27], "O69": [4.41, 5.65, 3.75], "O70": [6.64, -0.77, 1.62], "O71": [-0.5, 9.56, 14.3], "O72": [-0.48, 2.97, 0.3], "O73": [-2.44, 10.33, 10.89], "O74": [-2.66, 11.1, 14.05], "O75": [-1.06, 5.86, 9.65], "O76": [9.3, 0.35, 1.03], "O77": [1.97, 3.11, 1.66], "O78": [3.4, 3.76, 6.96], "O79": [1.06, 7.68, 15.47], "O80": [2.87, 8.23, 11.2], "O81": [6.25, 12.9, 6.28], "W82": [-1.37, 7.89, 5.78], "W83": [4.08, 8.39, 9.59], "W84": [7.8, 10.71, 0.57], "W85": [3.86, 4.46, 5.2], "W86": [0.3, 6.44, 8.84], "W87": [5.02, 11.34, 6.17], "W88": [3.14, 0.95, 10.46], "W89": [7.45, 0.43, 5.83], "W90": [0.37, 7.89, 13.74], "W91": [-0.54, 11.38, 13.96], "W92": [6.66, 1.11, 9.43], "W93": [7.64, 9.24, 4.65], "W94": [8.11, -0.36, 2.34], "W95": [3.12, 11.07, 13.69], "W96": [0.65, 2.07, 1.54], "W97": [-1.53, 11.64, 10.33], "W98": [1.44, 4.02, 11.14], "W99": [1.84, 3.31, 7.85], "W100": [6.46, 2.58, 3.63], "W101": [1.38, 9.58, 10.7], "W102": [4.5, 9.05, 0.44], "W103": [3.37, 8.0, 5.96], "W104": [5.62, 11.82, 9.71], "W105": [3.34, 6.47, 12.02], "W106": [5.26, 7.28, 3.53], "W107": [-3.26, 12.57, 14.91], "W108": [5.8, 0.74, 13.03], "Ag109": [2.77, 5.49, 0.92]}}, "gap_in_hse06_ev": 3.94, "gap_in_r2scan_ev": 2.89, "levels": [{"charges": "+3/+2", "above_valence_edge_in_hse06_ev": 1.49, "below_conduction_edge_in_hse06_ev": 2.45, "above_valence_edge_in_r2scan_ev": 0.36}, {"charges": "+2/+1", "above_valence_edge_in_hse06_ev": 0.92, "below_conduction_edge_in_hse06_ev": 3.01, "above_valence_edge_in_r2scan_ev": 0.46}, {"charges": "+1/0", "above_valence_edge_in_hse06_ev": 3.49, "below_conduction_edge_in_hse06_ev": 0.45, "above_valence_edge_in_r2scan_ev": 2.73, "notes_on_hse06": ["Here a carrier lies mainly on the film's atoms beyond the defect's first neighbours at charge 0, in a trap that the film has anyway or that the defect made."]}, {"charges": "0/−1", "above_valence_edge_in_hse06_ev": 3.65, "below_conduction_edge_in_hse06_ev": 0.28, "above_valence_edge_in_r2scan_ev": 2.91, "notes_on_hse06": ["Here a carrier lies mainly on the film's atoms beyond the defect's first neighbours at charge 0 and −1, in a trap that the film has anyway or that the defect made."]}, {"charges": "+3/+1", "above_valence_edge_in_hse06_ev": 1.21, "below_conduction_edge_in_hse06_ev": 2.73, "above_valence_edge_in_r2scan_ev": 0.41}], "vertical_levels": [{"from_charge": "+2", "to_charge": "+1", "above_valence_edge_in_hse06_ev": 2.25, "below_conduction_edge_in_hse06_ev": 1.68}], "states_in_hse06": [{"charge": "+3", "unpaired_electrons": 0, "carriers": "on or beside the defect", "lowest_of_the_charges_tried_at_fermi_levels": "below 1.21 eV", "formation_energy_in_r2scan_ev": -2.78, "correction_included_in_hse06_ev": 0.86, "bonds_of_the_added_Ag": "O at 2.23, O at 2.34 Å", "new_bonds_between_anions": ["O27–O53 at 1.44 Å"], "other_minima": [{"uncorrected_energy_over_this_in_hse06_ev": 0.11, "unpaired_electrons": 0}, {"uncorrected_energy_over_this_in_hse06_ev": 0.6, "unpaired_electrons": 2}], "unpaired_electrons_tried_in_either_method": [0, 2], "starts": {"HSE06": 3, "r²SCAN": 19}, "largest_force_ev_per_angstrom": 0.044, "relaxed_positions_of_atoms_that_moved_over_0.15_angstrom": {"O2": [3.44, 8.25, 4.02], "O3": [7.28, 2.72, 9.64], "O5": [-0.65, 7.4, 4.68], "O10": [2.89, 2.16, 8.89], "O11": [0.28, 4.0, 12.38], "O12": [7.12, 4.3, 4.67], "O15": [6.93, 0.92, 7.65], "O16": [-4.07, 3.34, 7.09], "O17": [1.59, 8.68, 6.04], "O18": [1.05, 0.44, 2.71], "O19": [3.88, 7.97, 7.72], "O20": [5.05, 11.45, 7.83], "O22": [6.45, 8.8, 3.38], "O23": [1.87, 4.14, 4.28], "O24": [5.3, 9.55, 9.73], "O26": [5.39, 7.45, 5.34], "O27": [7.2, 2.16, 2.66], "O28": [-0.36, 7.22, 7.39], "O31": [6.75, 0.98, 11.54], "O33": [4.14, 11.95, 10.25], "O36": [6.15, -1.18, 5.8], "O38": [0.8, 2.41, 6.94], "O40": [4.61, 6.8, 13.02], "O42": [4.38, 6.75, 10.25], "O47": [-1.69, 11.52, 8.47], "O48": [3.95, 9.95, 5.97], "O52": [6.66, 6.24, 3.2], "O53": [5.87, 2.67, 2.44], "O55": [2.92, 6.29, 5.83], "O59": [-1.79, 4.12, 7.25], "O60": [5.02, 0.98, 9.54], "O63": [7.89, -0.2, 4.0], "O64": [2.29, -0.35, 10.18], "O65": [4.63, 3.43, 4.55], "O67": [8.87, 9.6, 1.4], "O68": [8.87, -2.3, 2.29], "O69": [4.08, 5.74, 3.59], "O73": [-2.44, 10.29, 10.7], "O77": [2.0, 2.95, 1.7], "O78": [3.17, 3.85, 6.74], "O81": [6.35, 13.0, 6.07], "W82": [-1.47, 7.84, 6.06], "W83": [4.02, 8.42, 9.45], "W84": [7.8, 10.53, 0.52], "W85": [3.29, 4.64, 5.02], "W86": [0.31, 6.43, 9.0], "W88": [3.28, 1.02, 10.44], "W92": [6.83, 1.12, 9.59], "W94": [8.13, -0.64, 2.29], "W100": [6.36, 2.7, 4.25], "W103": [3.16, 8.16, 5.8], "Ag109": [3.69, 4.42, 1.7]}}, {"charge": "+2", "unpaired_electrons": 1, "carriers": "on or beside the defect", "formation_energy_in_r2scan_ev": -2.42, "correction_included_in_hse06_ev": 0.62, "bonds_of_the_added_Ag": "O at 2.04, O at 2.05, O at 2.18, O at 2.37 Å", "atoms_with_most_spin": [{"atom": "Ag109", "spin": 0.55}, {"atom": "O69", "spin": 0.18, "from_the_added_atom_angstrom": 2.1, "bonds": "W at 1.97, Ag at 2.05, W at 2.12 Å"}, {"atom": "O23", "spin": 0.16, "from_the_added_atom_angstrom": 2.2, "bonds": "W at 1.75, Ag at 2.18 Å"}], "other_minima": [{"uncorrected_energy_over_this_in_hse06_ev": 1.84, "unpaired_electrons": 1, "carriers": "some trapped elsewhere in the film"}], "unpaired_electrons_tried_in_either_method": [1], "starts": {"HSE06": 2, "r²SCAN": 19}, "largest_force_ev_per_angstrom": 0.018, "relaxed_positions_of_atoms_that_moved_over_0.15_angstrom": {"O27": [7.54, 1.61, 2.59], "O28": [-0.36, 7.19, 7.29], "O53": [5.22, 3.03, 2.51], "O65": [5.45, 3.79, 5.15], "O77": [1.95, 3.17, 1.46], "W85": [3.85, 4.49, 5.36], "Ag109": [3.31, 4.41, 2.34]}}, {"charge": "+1", "unpaired_electrons": 0, "carriers": "on or beside the defect", "lowest_of_the_charges_tried_at_fermi_levels": "above 1.21 eV and below 3.49 eV", "formation_energy_in_r2scan_ev": -1.96, "correction_included_in_hse06_ev": 0.28, "bonds_of_the_added_Ag": "O at 2.22, O at 2.30, O at 2.40 Å", "unpaired_electrons_tried_in_either_method": [0, 2], "starts": {"HSE06": 1, "r²SCAN": 13}, "largest_force_ev_per_angstrom": 0.039, "relaxed_positions_of_atoms_that_moved_over_0.15_angstrom": {"O12": [7.67, 4.02, 3.77], "O17": [1.78, 8.49, 6.18], "O26": [5.61, 7.42, 5.31], "O53": [5.35, 2.9, 2.42], "O77": [1.9, 3.16, 1.53], "Ag109": [3.75, 4.39, 1.69]}}, {"charge": "0", "unpaired_electrons": 1, "carriers": "some trapped elsewhere in the film", "lowest_of_the_charges_tried_at_fermi_levels": "above 3.49 eV and below 3.65 eV", "formation_energy_in_r2scan_ev": 0.77, "bonds_of_the_added_Ag": "O at 2.20, O at 2.28, O at 2.41 Å", "atoms_with_most_spin": [{"atom": "W92", "spin": 0.57, "from_the_added_atom_angstrom": 7.8, "bonds": "O at 1.67, O at 1.91, O at 1.96, O at 1.98, O at 2.01 Å"}], "unpaired_electrons_tried_in_either_method": [1], "starts": {"HSE06": 2, "r²SCAN": 13}, "largest_force_ev_per_angstrom": 0.022, "relaxed_positions_of_atoms_that_moved_over_0.15_angstrom": {"O12": [7.68, 4.04, 3.77], "O17": [1.83, 8.45, 6.19], "O28": [-0.36, 7.21, 7.31], "O53": [5.38, 2.94, 2.46], "O59": [-1.53, 3.98, 7.56], "O77": [1.83, 3.21, 1.54], "W89": [7.29, 0.48, 5.89], "Ag109": [3.71, 4.34, 1.78]}}, {"charge": "−1", "unpaired_electrons": 2, "carriers": "some trapped elsewhere in the film", "lowest_of_the_charges_tried_at_fermi_levels": "above 3.65 eV", "formation_energy_in_r2scan_ev": 3.68, "correction_included_in_hse06_ev": -0.16, "bonds_of_the_added_Ag": "O at 2.20, O at 2.28, O at 2.42 Å", "atoms_with_most_spin": [{"atom": "W92", "spin": 0.58, "from_the_added_atom_angstrom": 7.9, "bonds": "O at 1.67, O at 1.91, O at 1.98, O at 1.99, O at 1.99 Å"}, {"atom": "W95", "spin": 0.58, "from_the_added_atom_angstrom": 7.9, "bonds": "O at 1.75, O at 1.91, O at 1.96, O at 2.00, O at 2.04, O at 2.06 Å"}], "other_minima": [{"uncorrected_energy_over_this_in_hse06_ev": 0.32, "unpaired_electrons": 0}], "unpaired_electrons_tried_in_either_method": [0, 2], "starts": {"HSE06": 4, "r²SCAN": 15}, "largest_force_ev_per_angstrom": 0.028, "relaxed_positions_of_atoms_that_moved_over_0.15_angstrom": {"O8": [5.02, 2.11, 13.84], "O16": [-3.91, 3.27, 6.67], "O17": [1.84, 8.4, 6.2], "O28": [-0.37, 7.22, 7.31], "O53": [5.4, 2.94, 2.49], "O59": [-1.61, 4.01, 7.48], "O77": [1.88, 3.17, 1.53], "W89": [7.27, 0.48, 5.87], "Ag109": [3.73, 4.34, 1.79]}}]}